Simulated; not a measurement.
{"formula": "AgRhSnS4", "space_group": "Imma", "property": "band gap under pressure", "method": {"name": "r²SCAN, from cells of slightly less and more volume with the shape and atoms relaxed, at 0 K", "program": "dft", "known_error": "In our tests of r²SCAN on nine mostly stiff crystals without moments, the gap's dE/d ln V was on average 1.0 eV from the measured one and its dE/dP 7 meV per GPa, though a soft crystal's error per GPa can be many times that."}, "notes": ["The slopes leave out spin–orbit coupling, which can change them.", "The remaining notes are on the crystal's structure and ground state.", "r²SCAN puts Cu's and Ag's filled d levels too high, so such a compound's gap is typically 0.6 to 1.1 eV too narrow, and can close."], "caution": "Some of these results are doubtful; see the notes after them.", "values": {"gap_slope_with_pressure_meV_per_GPa": 11.1, "gap_slope_with_log_volume_eV": -0.97, "least_direct_gap_slope_with_log_volume_eV": -1.39, "hydrostatic_bulk_modulus_GPa": 87.2}, "structure": {"cell": {"a": 7.308, "b": 7.472, "c": 10.41}, "sites": [["Ag", "4e", 0, 0.25, 0.6405], ["Rh", "4c", 0.25, 0.25, 0.25], ["Sn", "4a", 0, 0, 0], ["S", "8h", 0, 0.041, 0.2434], ["S", "8i", 0.242, 0.25, 0.0204]], "relaxed_in": "r²SCAN", "starting_structure": "a guess, made by putting other elements into another crystal's structure, and relaxing or resizing it with learned potentials"}, "ground_state": {"method": "r²SCAN", "program": "dft", "energy_above_hull_meV_per_atom": 0, "band_gap_eV": 0.88, "band_gap_with_spin_orbit_eV": 0.89, "magnetic_order": "none"}, "notes_on_the_results": {"notes": ["With 2% less and more volume (steps of 0.02 in ln V), and the shape and atoms relaxed, the pressure changes by +1.83 and −1.65 GPa, which is a bulk modulus of 87.2 GPa. Each 1% of volume changes a by 0.35%, b by 0.31% and c by 0.33%.", "The r²SCAN gap changes by +20 meV when squeezed and by −19 meV when stretched, so dE/d ln V is −0.97 eV and dE/dP is 11.1 meV per GPa.", "The least direct gap changes by +28 meV when squeezed and by −28 meV when stretched, so its dE/d ln V is −1.39 eV and its dE/dP is 16.0 meV per GPa.", "A slope of under 1 eV in the volume is within the method's error, so even its sign is unsure."]}, "run_times": {"this_property": ["r²SCAN relaxation in a fixed cell, 6 runs (14 atoms, 5×5×5 k-mesh): from 9 s (3 steps) to 18 s (4 steps) on 16 vCPUs, summing to 77 s.", "r²SCAN single point with band energies, 3 runs (14 atoms, bands at 20 k-points): from 15 s (45 k-points) to 16 s (72 k-points) on 4 vCPUs (AMD EPYC), summing to 46 s.", "Together these used 24 vCPU-minutes."]}}